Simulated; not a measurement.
{"formula": "BiRuO4", "space_group": "Pc", "property": "band gap and magnetic moments under pressure", "method": {"name": "r²SCAN, from cells of slightly less and more volume with the shape and atoms relaxed, at 0 K", "program": "dft", "known_error": "In our tests of r²SCAN on nine mostly stiff crystals without moments, the gap's dE/d ln V was on average 1.0 eV from the measured one and its dE/dP 7 meV per GPa, though a soft crystal's error per GPa can be many times that, and those tests say nothing of a magnet's slopes."}, "notes": ["The slopes leave out spin–orbit coupling, which can change them.", "The remaining notes are on the crystal's structure and ground state.", "The magnetic orders were compared without spin–orbit coupling, which is strong on Ru, and can change which is lowest.", "r²SCAN can choose the wrong magnetic order, or give one to a crystal that really has none."], "caution": "The crystal's structure or ground state is in some doubt; see the notes after the results.", "structure": {"cell": {"a": 5.62, "b": 5.041, "c": 5.48, "beta": 102.64}, "sites": [["Bi", "2a", 0, 0.2203, 0], ["Ru", "2a", 0.4459, 0.2597, 0.5354], ["O", "2a", 0.1081, 0.3727, 0.4154], ["O", "2a", 0.3057, 0.0336, 0.7803], ["O", "2a", 0.5471, 0.4771, 0.2892], ["O", "2a", 0.7439, 0.083, 0.6356]], "relaxed_in": "r²SCAN", "starting_structure": "a calculated one from the Alexandria database"}, "values": {"gap_slope_with_pressure_meV_per_GPa": -14.5, "gap_slope_with_log_volume_eV": 1.91, "least_direct_gap_slope_with_log_volume_eV": 3.27, "log_moment_slope_with_log_volume": 0.65, "hydrostatic_bulk_modulus_GPa": 132}, "ground_state": {"method": "r²SCAN", "program": "dft", "energy_above_hull_meV_per_atom": 67, "band_gap_eV": 0.49, "band_gap_with_spin_orbit_eV": 0.39, "magnetic_order": "antiferromagnetic"}, "notes_on_the_results": {"notes": ["With 2% less and more volume (steps of 0.02 in ln V), and the shape and atoms relaxed, in the same magnetic order, the pressure changes by +2.76 and −2.50 GPa, which is a bulk modulus of 132 GPa. Each 1% of volume changes a by 0.62%, b by 0.13% and c by 0.36%, and the angles too.", "The r²SCAN gap changes by −38 meV when squeezed and by +39 meV when stretched, so dE/d ln V is 1.91 eV and dE/dP is −14.5 meV per GPa.", "The least direct gap changes by −66 meV when squeezed and by +64 meV when stretched, so its dE/d ln V is 3.27 eV and its dE/dP is −24.8 meV per GPa.", "The integral of the spin density's size, which is 0.38 μB per atom, changes by −1.29% when squeezed and by +1.30% when stretched, so d ln m/d ln V is 0.65.", "The remaining notes are on the crystal's structure and ground state.", "The crystal's relaxation began in space group P2_1/c with 12 atoms in the primitive cell, and didn't keep that symmetry.", "The crystal lies 67 meV per atom above another structure of this formula, one from Alexandria in space group P2_1/c.", "The pattern of the opposed spins is in doubt, since the order that was lowest in rougher runs seems to lack a change of structure by which the ground state gained.", "Without a U, the gap in r²SCAN of a compound with moments on an open d shell can be several times too narrow."]}, "run_times": {"this_property": ["r²SCAN relaxation in a fixed cell, 9 runs (24 atoms, 144 k-points, spin-polarised): from 39 s (5 steps) to 96 s (6 steps) on 16 vCPUs (AMD EPYC), summing to 11 min.", "r²SCAN single point with band energies, 3 runs (24 atoms, 144 k-points, bands at 64 k-points, spin-polarised): 47 to 57 s each on 16 vCPUs (AMD EPYC), summing to 2.5 min.", "Together these used 3.5 vCPU-hours."]}}